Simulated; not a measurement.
{"formula": "ZrO2", "space_group": "Pbca", "property": "point defect", "of": {"defect": "Al on Zr's site"}, "method": {"name": "DD-RSH-CAM supercell at one k-point, with the atoms held where r²SCAN left them after a search in PBEsol, and corrected for its size", "program": "VASP 6.6.1, with our DFT code for the band gap and the permittivities, and pydefect 0.10.1 for the correction", "known_error": "Four deep acceptors' levels were 0.4 to 1.2 eV deeper than measured."}, "notes": ["Charges from +3 to −1 were calculated, in a supercell of 96 atoms whose images lie 10.5 Å apart. There, at one mean-value k-point, away from Γ, VASP relaxed 16 defect structures with PBEsol, and then, with r²SCAN, the best at each charge that the defect held. A relaxation stops, often at its first step in the second functional, once it is predicted to gain under 4 meV more in the first or 8 meV in the second, and that gain is counted. One that runs out of steps may have up to 50 meV left. The size correction (after Kumagai and Oba) uses a static permittivity of 22 to 28 by axis.", "VASP then ran DD-RSH-CAM on four of the defect's structures and on the perfect cell, with the atoms held. Those are the states that were stable in r²SCAN or might become so, and the hybrid hasn't tested any other charge. The valence-band top is the perfect cell's highest level, moved by r²SCAN's step from its k-point to the true top, and the gap of 6.3 eV is DD-RSH-CAM's by our DFT code. DD-RSH-CAM's share of exact exchange falls from 100% at short range to 20% at long range, which is the inverse of the crystal's electronic permittivity, and is half way between at 0.3 Å. Where a band edge is made of d levels whose shell isn't full, DD-RSH-CAM's gap can be far too wide: by 1 to 3 eV in the monoxides from MnO to NiO (Liu et al., 2020, J. Phys.: Condens. Matter 32, 015502). In our tests it is 0.7 eV too wide in TiO₂, whose shell is empty, and in LiCoO₂, whose cobalt has no moment, it is 6.5 eV where HSE06 gives 4.2.", "This Al has no valence electron left to give once the defect's charge is −1, so at +1 the further holes are on the host's atoms. Only the nearest neighbours are listed, so longer bonds may be left out.", "The remaining notes are on the crystal's structure and ground state.", "The gap in r²SCAN is typically 20 to 30% too narrow, by our tests."], "caution": "Some of these results are doubtful; see the notes after them.", "structure": {"cell": {"a": 5.099, "b": 10.092, "c": 5.27}, "sites": [["Zr", "8c", 0.247, 0.1156, 0.0342], ["O", "8c", 0.0021, 0.0222, 0.7388], ["O", "8c", 0.1277, 0.7104, 0.3742]], "relaxed_in": "r²SCAN", "starting_structure": "a calculated one from the Materials Project"}, "values": {"host_band_gap_eV": 6.29, "stable_charges": [2, 1, -1], "transition_levels": [{"charges": "+2/+1", "above_valence_band_eV": 1.73, "below_conduction_band_eV": 4.56}, {"charges": "+1/-1", "above_valence_band_eV": 2.28, "below_conduction_band_eV": 4.01}]}, "ground_state": {"method": "r²SCAN", "program": "our DFT code", "energy_above_hull_meV_per_atom": 13, "magnetic_order": "none"}, "notes_on_the_results": {"notes": ["As the Fermi level rises through the gap, the defect's charge goes from +2 to +1, then −1. (+2/+1) lies 1.73 eV above the valence-band top and 4.56 eV below the conduction-band bottom. (+1/−1) lies 2.28 eV above the valence-band top and 4.01 eV below the conduction-band bottom. It takes more than one electron at once (negative U), and there the charge 0 lies 0.65 eV higher.", "Counting from the valence-band top, the study from r²SCAN's energies, in HSE06's gap of 5.4 eV, has (+2/+1) at 1.03 eV; (+1/−1) at 1.40 eV. That puts (+2/+1) 4.35 eV and (+1/−1) 3.98 eV below HSE06's conduction-band bottom.", "At a charge of −1, it has 5 O at 1.88 to 2.09 Å, where Zr had 7 O at 2.05 to 2.23 Å (of which 2 O are now 2.39 to 2.60 Å away), and lies 0.3 Å off the site. At a charge of +1, it has 5 O at 1.86 to 1.91 Å, where Zr had 7 O at 2.05 to 2.23 Å (of which 2 O are now 2.51 to 2.85 Å away), and lies 0.6 Å off the site, and one O atom has moved 1.2 Å towards the defect's site, and two O have formed a bond of 1.50 Å. At a charge of +2, with one unpaired electron and 86% of the atoms' spin on two O, it has 5 O at 1.84 to 1.89 Å, where Zr had 7 O at 2.05 to 2.23 Å (of which 2 O are now 2.53 to 3.18 Å away), and lies 0.6 Å off the site, and one O atom has moved 1.3 Å towards the defect's site, and two O have formed a bond of 1.50 Å.", "At a charge of +1, DD-RSH-CAM leaves a force of 1.2 eV/Å, net of any in the perfect cell, on an atom, so that state might gain up to some tenths of an eV by relaxing.", "The remaining notes are on the crystal's structure and ground state.", "The crystal lies 13 meV per atom above another structure of this formula, a measured one (COD 2300296) in space group P2_1/c."]}, "run_times": {"this_property": ["Our DFT code, r²SCAN DFPT permittivity and Born charges with their ground state (24 atoms, 48 k-points, further k-points of its own for the field's response): 17 s on 16 vCPUs (AMD EPYC).", "Our DFT code, RPA@r²SCAN dielectric matrix at one q-point with its ground state (24 atoms, 4 k-points, 1,131 empty bands, 150 eV screening cutoff): 21 s on 16 vCPUs (AMD EPYC).", "Our DFT code, DD-RSH-CAM single point (24 atoms, 18 k-points): 45 s on 16 vCPUs (AMD EPYC).", "Our DFT code, DD-RSH-CAM's screened stand-in single point with band energies (24 atoms, 18 k-points, bands at 3 k-points): 81 s on 16 vCPUs (AMD EPYC).", "Our DFT code, r²SCAN single point (24 atoms, 48 k-points): 15 s on 4 vCPUs (AMD EPYC).", "Our DFT code, HSE06 single point with band energies (24 atoms, 18 k-points, bands at 3 k-points): 66 s on 16 vCPUs (AMD EPYC).", "Our DFT code, r²SCAN single point with band energies (24 atoms, 64 k-points, bands at 4 k-points): 18 s on 4 vCPUs (AMD EPYC).", "Our DFT code, r²SCAN DFPT Γ-point phonons, permittivity and Born charges with their ground state (24 atoms, 48 k-points, further k-points of its own for the field's response): 71 s on 16 vCPUs (AMD EPYC).", "pydefect, finite-size charge corrections, 20 runs: 2 to 3 s each on 4 vCPUs (AMD EPYC), summing to 42 s.", "Its runs, timed or not, include those on the perfect crystal, and the semilocal search for the defect's structures."]}}